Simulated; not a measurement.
{"material": "Fm-3m Co₂FeAl(110) on Pm-3m ScPt(110)", "family": "joints between two conductors", "design": {"substrate": "ScPt", "film": "Co2FeAl", "fit": 1}, "method": "One abrupt interface between two stoichiometric slabs in vacuum, at 0 K, with the film strained to the substrate. Indices are on the axes of each space group's standard setting. Each crystal was relaxed beforehand in r²SCAN+rVV10 in VASP. The learned potential PET-MAD ranked its faces and endings, and with D3 chose the arrangement, and but for magnetic metals and some other magnets set the film's thinning and inner displacements and each slab's far face, which DFT holds as they are. r²SCAN+rVV10 in our DFT code (PAW, 480 eV, dipole correction) relaxed up to 6 Å on each side of the interface, and the same atoms of each slab alone, for up to three pairs of endings. The values are those of the pair with the highest work of separation less the cost of its two cuts, which is the potential's less what the bare slabs gain in DFT.", "check_against_measurements": {"summary": "The works were compared with published values for 30 pairs. The 6 pairs of solid elements, whose values rest on estimated surface energies, were 0.27 J/m² off (root mean square), but the 24 of a metal on a carbide, nitride or boride, mostly measured as liquid drops and then raised by 28% (the median by which the solid metals' calculated surface energies exceed their liquids' measured surface tensions), were 1.3 J/m² too high on average, and their differences hardly beat predicting none (1.15 against 1.26 J/m²). The work functions of 41 faces, nearly all of elements, were 0.31 eV off, and 0.11 eV too low on average. Works between other compounds, and the distance, are unchecked. About a fifth of the library was added after this comparison: most of its magnets, ordered alloys and semimetals, every crystal of over 24 atoms, and those with Pr, Nd or a noble gas.", "properties": {"work of separation": {"bar": "missed, with an error in a change of 1.18 J/m², against a bar of 0.45 and 1.44 for predicting no change", "least_change_taken_as_resolved": "1.45 J/m²"}, "contact potential": {"bar": "missed, with an error in a change of 0.41 eV, against a bar of 0.30 and 0.82 for predicting no change", "least_change_taken_as_resolved": "0.45 eV"}}}, "warnings": ["Nothing tests how far the two crystals would react in time, or whether this interface could be grown. Other faces, endings or oxygen contents can give very different values."], "substrate": {"formula": "ScPt", "space_group": "Pm-3m", "lattice_lengths_A": [3.282, 3.282, 3.282], "face": "(110)", "cells_in_the_ending": 1, "outer_planes_before_relaxing": "ScPt, ScPt at 2.3 Å", "on_the_relaxed_bare_face": "each element's outermost atom lies at a depth of 0.0 Å for Sc and 0.3 Å for Pt", "bare_work_function_eV": 3.71}, "film": {"formula": "Co2FeAl", "space_group": "Fm-3m", "lattice_lengths_A": [5.644, 5.644, 5.644], "face": "(110)", "cells_in_the_ending": 1, "outer_planes_before_relaxing": "Co₂FeAl, Co₂FeAl at 2.0 Å", "on_the_relaxed_bare_face": "each element's outermost atom lies at a depth of 0.0 Å for Al, 0.1 Å for Co and 0.1 Å for Fe", "note": "The lattice lengths are the unstrained crystal's, and the bare levels the strained film's.", "bare_work_function_eV": 4.84}, "fit": "2 cells of Co₂FeAl(110) on 3 of ScPt(110), with [001] along [1-11], in 45.7 Å² and 78 atoms; the film is strained by +0.7% and +0.7% in the plane and −0.8% along its normal", "values": {"work_of_separation_J_per_m2": 3.36, "shortest_distance_across_A": 2.59, "contact_potential_eV": 1.14}, "standard_errors": {}, "definitions": {"work_of_separation_J_per_m2": "The energy to part the interface into two relaxed slabs, with the film still strained.", "shortest_distance_across_A": "The shortest distance between an atom of the substrate and one of the film.", "contact_potential_eV": "The film's work function less the substrate's, on the bare faces that join."}, "search": ["the learned potential PET-MAD, with D3's dispersion, relaxed 32 placings, and has a work of separation of 3.50 J/m² for this one", "ScPt ends, before relaxing and in one cell of its face, in ScPt, ScPt at 2.3 Å", "Co₂FeAl ends, before relaxing and in one cell of its face, in Co₂FeAl, Co₂FeAl at 2.0 Å", "the potential has no spin, and was given Ni in place of Co and Cr in place of Fe", "in the search, ferromagnetic Co₂FeAl kept its bulk's structure throughout"], "other_endings": [], "bonding": "shortest distance across 2.59 Å (Al–Pt, the film's atom first); contacts within 1.17 times their covalent radii and 0.7 Å of both atoms' shortest: Al–Pt 4.4 per nm² at 2.59 Å, Co–Pt 8.8 per nm² at 2.64–2.74 Å, Co–Sc 8.8 per nm² at 2.65–2.67 Å, Fe–Sc 4.4 per nm² at 2.69–2.70 Å, Al–Sc 8.8 per nm² at 3.02–3.05 Å, Fe–Pt 4.4 per nm² at 3.10–3.12 Å", "structure": {"cell_A": [[3.282, 4.642, 0.0], [-6.564, 4.642, 0.0], [0.0, 0.0, 34.56]], "symbols": "Sc Pt Sc Pt Sc Pt Sc Pt Sc Pt Sc Pt Sc Pt Sc Pt Sc Pt Sc Pt Sc Pt Sc Pt Sc Pt Sc Pt Sc Pt Co Co Fe Al Co Co Fe Al Co Co Fe Al Co Co Fe Al Co Co Fe Al Co Co Fe Al Co Co Fe Al Co Co Fe Al Co Co Fe Al Co Co Fe Al Co Co Fe Al Co Co Fe Al", "substrate_atoms": 30, "positions_from_the_learned_potential_A": [[-3.28, 4.63, 6.61], [-1.64, 6.95, 6.86], [-3.28, 6.95, 8.95], [-1.64, 4.63, 8.91], [-3.28, 4.64, 11.24], [-1.64, 6.96, 11.24], [-3.23, 7.01, 13.53], [-1.69, 4.61, 13.53], [-3.29, 4.66, 15.82], [-1.64, 6.98, 15.84], [-3.28, 9.27, 6.61], [-4.92, 6.95, 6.86], [-0.0, 2.31, 8.95], [-4.93, 4.63, 8.91], [0.0, 0.0, 11.24], [1.64, 2.32, 11.24], [0.0, 2.34, 13.55], [-4.88, 4.73, 13.52], [0.03, 0.21, 15.77], [-4.67, 7.05, 15.78], [0.0, 4.63, 6.61], [-1.64, 2.31, 6.86], [-0.0, 6.95, 8.95], [1.64, 4.63, 8.91], [-0.0, 4.64, 11.24], [-1.64, 2.32, 11.24], [-0.05, 6.95, 13.53], [1.64, 4.66, 13.5], [-0.03, 4.48, 15.77], [-1.89, 2.28, 15.78], [-4.11, 6.99, 27.95], [-5.75, 4.67, 27.95], [-0.01, 2.35, 27.95], [1.64, 4.67, 27.95], [-0.83, 1.19, 25.97], [0.82, 3.51, 25.97], [-3.29, 8.15, 25.97], [-4.93, 5.83, 25.97], [-4.11, 6.99, 24.0], [-5.75, 4.67, 24.0], [-0.01, 2.35, 24.0], [1.64, 4.67, 24.0], [-0.83, 1.19, 22.02], [0.82, 3.51, 22.02], [-3.29, 8.15, 22.02], [-4.93, 5.83, 22.02], [-4.11, 6.99, 20.04], [-5.75, 4.67, 20.04], [-0.01, 2.35, 20.04], [1.64, 4.67, 20.04], [-0.83, 1.19, 18.06], [0.82, 3.51, 18.06], [-3.29, 8.15, 18.06], [-4.93, 5.83, 18.06], [-0.83, 4.67, 27.95], [-2.47, 2.35, 27.95], [-3.29, 4.67, 27.95], [-1.65, 6.99, 27.95], [-4.11, 3.51, 25.97], [-2.47, 5.83, 25.97], [-0.01, 5.83, 25.97], [-1.65, 3.51, 25.97], [-0.83, 4.67, 24.0], [-2.47, 2.35, 24.0], [-3.29, 4.67, 24.0], [-1.65, 6.99, 24.0], [-4.11, 3.51, 22.02], [-2.47, 5.83, 22.02], [-0.01, 5.83, 22.02], [-1.65, 3.51, 22.02], [-0.83, 4.67, 20.04], [-2.47, 2.35, 20.04], [-3.29, 4.67, 20.04], [-1.65, 6.99, 20.04], [-4.11, 3.51, 18.06], [-2.47, 5.83, 18.06], [-0.01, 5.83, 18.06], [-1.65, 3.51, 18.06]], "relaxed_positions_A": [[-3.28, 4.63, 6.61], [-1.64, 6.95, 6.86], [-3.28, 6.95, 8.95], [-1.64, 4.63, 8.91], [-3.28, 4.64, 11.24], [-1.64, 6.96, 11.24], [-3.27, 7.01, 13.58], [-1.66, 4.66, 13.53], [-3.28, 4.69, 15.85], [-1.64, 7.01, 15.84], [-3.28, 9.27, 6.61], [-4.92, 6.95, 6.86], [-0.0, 2.31, 8.95], [-4.93, 4.63, 8.91], [0.0, 0.0, 11.24], [1.64, 2.32, 11.24], [0.0, 2.35, 13.55], [-4.9, 4.68, 13.53], [0.0, 0.09, 15.83], [-4.92, 7.0, 15.8], [0.0, 4.63, 6.61], [-1.64, 2.31, 6.86], [-0.0, 6.95, 8.95], [1.64, 4.63, 8.91], [0.0, 4.64, 11.24], [-1.64, 2.32, 11.24], [-0.02, 6.97, 13.58], [1.64, 4.68, 13.54], [0.0, 4.64, 15.83], [-1.65, 2.38, 15.8], [-4.11, 7.01, 28.06], [-5.75, 4.69, 28.06], [-0.01, 2.37, 28.06], [1.63, 4.69, 28.06], [-0.83, 1.21, 26.08], [0.81, 3.53, 26.08], [-3.29, 8.17, 26.08], [-4.93, 5.85, 26.08], [-4.11, 7.01, 24.1], [-5.75, 4.69, 24.1], [-0.01, 2.37, 24.1], [1.63, 4.69, 24.1], [-0.83, 1.22, 22.11], [0.81, 3.53, 22.11], [-3.29, 8.17, 22.12], [-4.94, 5.85, 22.12], [-4.12, 6.99, 20.12], [-5.76, 4.7, 20.12], [-0.01, 2.37, 20.08], [1.63, 4.69, 20.15], [-0.88, 1.14, 18.1], [0.86, 3.61, 18.11], [-3.28, 8.16, 18.23], [-4.96, 5.86, 18.12], [-0.83, 4.69, 28.06], [-2.47, 2.37, 28.06], [-3.29, 4.69, 28.06], [-1.65, 7.01, 28.06], [-4.11, 3.53, 26.08], [-2.47, 5.85, 26.08], [-0.01, 5.85, 26.08], [-1.65, 3.53, 26.08], [-0.83, 4.69, 24.1], [-2.47, 2.37, 24.1], [-3.29, 4.69, 24.1], [-1.65, 7.01, 24.1], [-4.11, 3.54, 22.1], [-2.47, 5.85, 22.1], [-0.01, 5.85, 22.12], [-1.65, 3.53, 22.12], [-0.83, 4.69, 20.11], [-2.47, 2.39, 20.12], [-3.29, 4.69, 20.09], [-1.65, 7.01, 20.14], [-4.15, 3.51, 18.09], [-2.44, 5.88, 18.09], [-0.02, 5.87, 18.23], [-1.63, 3.53, 18.12]], "largest_force_eV_per_A": 0.067}, "run_times": ["structure search with the learned potential PET-MAD and D3 (78 atoms): 84 s on 16 vCPUs (AMD EPYC).", "r²SCAN+rVV10 relaxation of a slab in our DFT code, 3 runs (30 to 78 atoms): 17 to 974 s each on 16 vCPUs (AMD EPYC).", "r²SCAN+rVV10 single point of a slab in our DFT code, 3 runs (30 to 78 atoms): 29 to 273 s each on 16 vCPUs (AMD EPYC)."]}